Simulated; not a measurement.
{"formula": "CaAu2P", "space_group": "Cm", "property": "Mössbauer parameters", "of": {"nucleus": "197Au"}, "method": {"name": "r²SCAN", "program": "dft", "known_error": "Those of linear gold(I) were 11 to 38% too small, and those of square-planar gold(III) up to 1.9 mm/s off, most of all where the measured one is near zero."}, "notes": ["Spin–orbit coupling is left out, which can move the gradients at and beside Au. In our tests it moved some heavy elements' by next to nothing, and Bi's in Bi₂Se₃ by over half.", "The line was fitted to shifts from −1.47 to +2.45 mm/s, so one outside that range may be further off."], "values": {"sites": {"Au1": {"isomer_shift_mm_per_s": null, "quadrupole_splitting_mm_per_s": 4.96, "Vzz_1e21_V_per_m2": 44.6, "asymmetry": 0.55, "Vzz_axis": "at 90° to its shortest bond (to P)"}, "Au2": {"isomer_shift_mm_per_s": null, "quadrupole_splitting_mm_per_s": 4.97, "Vzz_1e21_V_per_m2": 44.6, "asymmetry": 0.55, "Vzz_axis": "along b"}}}, "structure": {"cell": {"a": 10.058, "b": 4.32, "c": 4.322, "beta": 112.16}, "sites": [["Ca", "2a", 0, 0, 0], ["Au", "2a", 0.3526, 0, 0.3669], ["Au", "2a", 0.6464, 0, 0.6579], ["P", "2a", 0.7501, 0, 0.247]], "relaxed_in": "r²SCAN", "starting_structure": "a calculated one from the Alexandria database"}, "ground_state": {"method": "r²SCAN", "program": "dft", "energy_above_hull_meV_per_atom": 83, "magnetic_order": "none"}, "notes_on_the_results": {"notes": ["The parameters are for atoms at rest. Velocities are for the γ ray of 77.3 keV. The splitting has the sign of eQVzz, for the ground level's tabulated quadrupole moment Q of +547 mb (Stone, IAEA, INDC(NDS)-0833, 2021). A site's number counts its element's sites in the structure's order.", "At Au1 the isomer shift comes out as +3.63 mm/s.", "At Au2 the isomer shift comes out as +3.66 mm/s.", "By Löwdin's projections in the DFT code, Au1's d orbitals hold 9.63 electrons, and dxy + dx²−y² − (dxz + dyz)/2 − dz² is −0.10, with z along the axis of Vzz; Au2's d orbitals hold 9.63 electrons, and dxy + dx²−y² − (dxz + dyz)/2 − dz² is −0.10, with z along the axis of Vzz. These counts move charge from anions to cations, so they compare only between sites with like neighbours, and to about 0.03 electron. A positive imbalance makes Vzz more positive, but uneven p orbitals, which aren't counted, often outweigh it.", "The isomer shift is against a source in Pt, from the density at the nucleus by a straight line that is fitted to the measured shifts of 12 sites. It misses those by nearly a fifth of their range, so the shift isn't given as a value."]}, "run_times": {"this_property": ["r²SCAN single point with electric field gradients (4 atoms, 12,960 k-points): 52 s on 16 vCPUs (Intel Xeon).", "r²SCAN single point with electric field gradients on a coarser k-mesh as a check (4 atoms, 4,800 k-points): 3.5 min on 4 vCPUs (Intel Xeon).", "r²SCAN single point (4 atoms, 2,592 k-points): 53 s on 16 vCPUs (AMD EPYC).", "Together these used 42 vCPU-minutes."]}}